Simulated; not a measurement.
{"formula": "KMnF3", "space_group": "Pnma", "property": "magnetic ordering temperature, exchange couplings and magnons", "method": {"name": "r²SCAN+U (U = 1.7 eV on Mn) fit to collinear orders' energies, with a classical Monte Carlo", "program": "The DFT code and UppASD 6.0.2", "known_error": "On oxides and fluorides with a U it was mostly too low, and came within a quarter of the measured ordering temperature for 7 of 9 in our first test but only 1 of 11 in a second, where it gave 0.1 to 2 times the measured one, and it was far too high for a ferromagnetic iodide."}, "notes": ["The couplings are from the energies of collinear orders, with the relaxed crystal held. 15 runs were made, in cells of up to 40 atoms. The k-meshes have 16 to 36 points.", "The magnons are from linear spin-wave theory without anisotropy.", "The Curie–Weiss temperature is much rougher than an ordering temperature, and can have the wrong sign where couplings compete.", "A coupling's neighbours are the number of such pairs that an atom of its first site has, on average.", "With the same couplings, quantum spins S would have mean-field and Curie–Weiss temperatures (S + 1)/S times as large as these classical ones.", "With a U the couplings and magnons may still be too strong. Classical spins order too low, which can hide that in the temperature.", "The remaining notes are on the crystal's structure and ground state.", "In our tests on five chlorides and bromides, the gap in r²SCAN with a U was up to 1.5 eV too narrow. We have tested no fluoride, whose gap may be several eV too narrow.", "r²SCAN+U can choose the wrong magnetic order, or give one to a crystal that really has none."], "values": {"neel_temperature_K": 82, "mean_field_temperature_K": 116, "curie_weiss_temperature_K": -125, "model_keeps_the_order": true, "magnon_bandwidth_meV": 12, "fastest_magnon_speed_km_per_s": 4.4, "mean_spins_with_what_they_induce_μB": {"Mn": 5.0}, "chief_couplings": [{"pair": "Mn–Mn", "distance_Å": 4.18, "neighbours": 2, "spins": "opposed", "J_meV": -5.22}, {"pair": "Mn–Mn", "distance_Å": 4.18, "neighbours": 4, "spins": "opposed", "J_meV": -5.19}, {"pair": "Mn–Mn", "distance_Å": 5.91, "neighbours": 2, "spins": "parallel", "J_meV": -0.1}, {"pair": "Mn–Mn", "distance_Å": 5.91, "neighbours": 10, "spins": "parallel", "J_meV": -0.09}]}, "measured": ["The measured magnetic order is antiferromagnetic, in a G-type pattern (quoted by Bernal et al., arXiv:2006.12891, 2020).", "A real order can be non-collinear, or repeat over a longer distance than any of the few arrangements that are calculated.", "Measured on KMnF3 (Pm-3m): Curie-Weiss temperature -158 K (single crystal, Curie-Weiss fit above 200 K, magnetic susceptibility).", "Measured: Néel temperature 88 K."], "structure": {"cell": {"a": 5.898, "b": 8.363, "c": 5.916}, "sites": [["K", "4c", 0.0125, 0.25, 0.4984], ["Mn", "4a", 0, 0, 0], ["F", "4c", 0.4958, 0.25, 0.5393], ["F", "8d", 0.2271, 0.5201, 0.7272]], "relaxed_in": "r²SCAN+U (U = 1.7 eV on Mn)", "starting_structure": "a calculated one from the Materials Project"}, "ground_state": {"method": "r²SCAN+U", "program": "dft", "energy_above_hull_meV_per_atom": 0, "magnetic_order": "antiferromagnetic"}, "notes_on_the_results": {"notes": ["They are fitted to E = −Σ J e·e over pairs of unit vectors, so a positive J favours parallel spins. There are 7 couplings, out to 7.2 Å, which take in those of longer bonds. Of the couplings, 1 is too small to tell from none, and taken as none. The fit has no separate term for one bond within that reach, at 7.24 Å, so its coupling is either missing or taken in by others. The fit misses the energies by 0.04 meV per spin, where those energies span 31 meV per spin.", "All of one atom's couplings add up to: Mn +30.1 meV. In such a sum each counts as positive where it favours this order. In the model, parallel spins lie 31 meV per spin above this order, with the structure held.", "In the model this order is stable against every small turn, so no spiral, canting or other order lies lower.", "The remaining notes are on the crystal's structure and ground state.", "The crystal's relaxation began in space group P2_1/m with 20 atoms in the primitive cell, and ended within 0.03 Å of the higher symmetry of space group Pnma."]}, "run_times": {"this_property": ["r²SCAN+U single point, 13 runs (spin-polarised): from 8 s (20 atoms, 36 k-points) to 19 s (40 atoms, 16 k-points) on 16 vCPUs (AMD EPYC), summing to 3.0 min.", "r²SCAN+U single point, 2 runs (20 atoms, 36 k-points, spin-polarised): 11 to 12 s each on 4 vCPUs (AMD EPYC).", "UppASD, classical Heisenberg Monte Carlo temperature scan with the model's ground state and spin waves (4 spins and 36 couplings per cell, supercells of some thousands of spins): 20 s on 16 vCPUs (AMD EPYC).", "Together these used 55 vCPU-minutes."]}}